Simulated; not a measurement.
{"step": "IrO(MeCp)* → IrO* + (MeCp)*", "abbreviations": {"MeCp": "methylcyclopentadienyl, C6H7"}, "face": "Ir(100)", "about": "Part of a network of reactions for the thermal atomic layer deposition of Ir on itself. The slab was cut from the crystal at rev-vdW-DF2's lattice (a = 3.859 Å), and is 7.7 Å thick, with its lowest 60% of atoms held. In rev-vdW-DF2 its surface energy is 22% above that of the lowest face that was tried, (111). In rev-vdW-DF2's tests of this slab with Cl, CO and an adatom, a finer k-mesh than the energies' moved an energy of adsorption by up to 0.009 eV (0.5%), a wider cell (where the site was the same) by 0.02 eV (0.9%), and more held layers by 0.06 eV (3.3%), where the percentages are of those energies' mean size. This face is as it was cut. A real clean Ir(100) takes on a denser, nearly hexagonal top layer, which many adsorbates undo, and which wasn't calculated.", "method": "Plane-wave PAW DFT in our DFT code. rev-vdW-DF2 made the structures and vibrations, from starts that learned potentials proposed, and r²SCAN+rVV10, optB88-vdW and RPBE are single points on those structures. optB88-vdW is close kin to rev-vdW-DF2, so their agreement shows little, and RPBE has no dispersion, so it binds large fragments too weakly. A star marks what is adsorbed. Each fragment is alone in its cell on a clean face, where a film that grows is crowded and rough. Energies are electronic, with no zero-point energy unless they say so. The slab is Ir80, with its lowest 48 atoms held, in a cell of 1.19 nm² by 27.5 Å, with a dipole correction. Its k-mesh is 2×2 shifted for structures and 3×3 shifted for energies, which are extrapolated from a Gaussian smearing of 0.2 eV. Each energy had a search for lower electronic states. rev-vdW-DF2's also tested for a magnet, and the other methods have spin only where it found one. Wavenumbers are with the slab held still, so by the reduced mass the stretch of a bond to one of its atoms is too low, by up to about half where that atom is much the lighter. Reactants and products are each at their lowest found, and apart, from runs that aren't among those timed here. Atoms count as bonded within 1.22 times the sum of their covalent radii plus 0.1 Å, and hollows of different stacking aren't told apart.", "search": "The learned potential PET-MAD began 64 scans, and refined the lowest. Another learned potential climbed from 32 copies of the lowest tops. A second search began from a low pose of IrO(MeCp)* that DFT had relaxed. DFT tried 4 of the lowest paths, and a lower one may exist. Moves between sites and conformers are taken to be faster than the step. One calculator jumped between all these structures, which is the likely cause of any warning on its trajectory's energy.", "known_errors": ["Against 15 barriers of small molecules on Ru, Rh, Ir and NiAl, derived from measurements (three are those of functionals that match molecular beams, one of them RPBE), the mean absolute error was 0.41 eV (46% of the mean size) in rev-vdW-DF2, 0.50 (55%) in r²SCAN+rVV10, 0.35 (39%) in optB88-vdW and 0.16 (18%) in RPBE. On average rev-vdW-DF2 put the 7 from the gas 0.56 eV (77%) too low, the 5 splittings on the surface 0.29 eV (31%) too low and the 3 recombinations 0.28 eV (22%) too high. In rev-vdW-DF2, 29 differences between them of over 0.2 eV (0.87 on average) were 58% off, and 86% had the right sign. So rev-vdW-DF2 missed our pass mark (0.2 eV and 25%, with differences under 50% off and 85% right in sign). RPBE met it. Trends between faces are barely tested. No measured case had a halogen, a precursor or a large ligand, or was on Mo or a silicide.", "In all 26 whole reactions that were checked against tabulated enthalpies (of metal halides, carbonyls and RuO₄), all four methods put the way from the gaseous precursor to the film too far uphill, by a mean 1.6 to 1.9 eV a molecule (47% to 57% of the mean size). Their spread doesn't show this error, and how it's shared among the steps is unknown.", "A random 162 steps were searched again on PET-MAD alone, about three times as hard and from another seed. In rev-vdW-DF2 its top was over 0.1 eV lower (about 14% of a typical barrier) in 24, and that much higher in 11. Only 10 of the lower ones were converged saddles that lead to the products, and those were at most 0.5 eV lower.", "As a test of the program alone, VASP made r²SCAN+rVV10 single points on the same structures for 1099 steps of smaller fragments without spin. Its barriers differed from our DFT code's by a mean 0.004 eV (0.6% of their mean size), and by at most 0.03."], "outcome": "The top is a saddle that was converged on DFT's forces, with a negative curvature along its mode. DFT relaxations from its two sides gave the structures before and after it. Those could stop at 0.05 eV/Å, so either may be a shelf and no true minimum.", "top_above_the_reactants_eV": {"rev-vdW-DF2": 0.22, "r²SCAN+rVV10": 0.15, "optB88-vdW": 0.25, "RPBE": 0.24, "range": "0.10 eV, 47% of their mean size (0.10 eV without RPBE)"}, "reaction_energy_eV": {"rev-vdW-DF2": -1.31, "r²SCAN+rVV10": -1.43, "optB88-vdW": -1.32, "RPBE": -1.43, "range": "0.12 eV, 9% of their mean size (0.12 eV without RPBE)", "signs": "agree"}, "rates": {"about": "By transition-state theory, at kT/h over the highest in free energy of the top and the two sides, with no tunnelling, diffusion or count of equivalent paths. Where two fragments meet, a constant is per site, and is to be multiplied by both coverages. The adsorbate's atoms vibrate harmonically on a rigid slab, with imaginary modes and those under 50 cm⁻¹ raised to that, which understates the entropy of what is loosely bound.", "°C": [200, 300, 400], "forward": {"rev-vdW-DF2_zero_point_change_to_the_top_eV": -0.02, "rev-vdW-DF2_prefactor_over_the_top_at_300_°C_per_s": "6.1e+12", "log10_rate_constant_per_s": {"rev-vdW-DF2": [10.6, 11.0, 11.3], "r²SCAN+rVV10": [11.4, 11.7, 11.9], "optB88-vdW": [10.3, 10.8, 11.1], "RPBE": [10.4, 10.8, 11.1], "range": [1.1, 0.9, 0.8], "range_without_RPBE": [1.1, 0.9, 0.8]}}, "backward": {"rev-vdW-DF2_zero_point_change_to_the_top_eV": -0.02, "rev-vdW-DF2_prefactor_over_the_top_at_300_°C_per_s": "1.8e+12", "log10_rate_constant_per_s": {"rev-vdW-DF2": [-3.8, -1.0, 1.0], "r²SCAN+rVV10": [-4.3, -1.4, 0.6], "optB88-vdW": [-4.2, -1.3, 0.7], "RPBE": [-5.4, -2.3, -0.1], "range": [1.6, 1.3, 1.1], "range_without_RPBE": [0.5, 0.4, 0.4]}}}, "in_rev-vdW-DF2": {"apart": {"IrO(MeCp)*": "Ir to 4 Ir; C to 1 Ir (×4)", "IrO*": "Ir to 4 Ir", "(MeCp)*": "C to 1 Ir (×5)"}, "along_the_path": {"before": {"eV_against_the_top_on_the_structures_mesh": -0.22, "parting_Ir1–C9_Å": 2.1, "bonded": "Ir to 4 Ir; C to 1 Ir (×4)"}, "top": {"eV_against_the_top_on_the_structures_mesh": 0.0, "parting_Ir1–C9_Å": 2.28, "bonded": "Ir to 4 Ir; C to 1 Ir (×5)"}, "after": {"eV_against_the_top_on_the_structures_mesh": -0.36, "parting_Ir1–C9_Å": 2.85, "bonded": "Ir to 4 Ir; C to 1 Ir (×4)"}}, "at_the_top": {"bonds_to_the_slab_Å": {"Ir1–Ir(s)": [2.49, 2.5, 2.68, 2.71], "C6–Ir(s)": [2.17], "C7–Ir(s)": [2.27], "C9–Ir(s)": [2.41], "C11–Ir(s)": [2.21], "C13–Ir(s)": [2.11]}, "own_bonds_Å": {"C2–C6": 1.5, "C6–C7": 1.46, "Ir1–C9": 2.28, "C7–C9": 1.49, "C9–C11": 1.5, "C6–C13": 1.5, "C11–C13": 1.5, "Ir1–O15": 1.73}, "bader_charge_e": -0.2, "bader_charges_e": {"Ir1": 0.59, "C2": 0.03, "C6": -0.06, "C7": -0.12, "C9": -0.15, "C11": -0.09, "C13": -0.1, "O15": -0.67}, "work_function_eV": {"clean": 5.81, "with_it": 5.09}, "d_band_centre_of_the_bonded_atoms_when_clean_eV": -2.02, "largest_move_of_a_slab_atom_Å": 0.2, "wavenumbers_cm-1": "112i 78 88 107 141 161 178 191 200 232 281 318 381 423 518 599 643 716 820 836 855 872 883 909 929 931 992 1002 1059 1104 1187 1196 1224 1256 1333 1347 1412 1418 2891 2934 2940 3011 3018 3027 3091", "structure_Å": "Ir1 0.00 0.00 1.76; C2 -1.02 5.73 2.94; H3 -0.53 6.66 2.59; H4 -0.71 5.58 4.00; H5 -2.10 5.88 2.91; C6 -0.58 4.55 2.12; C7 -1.37 3.32 2.07; H8 -2.38 3.28 2.48; C9 -0.44 2.17 2.31; H10 -0.71 1.70 3.27; C11 0.96 2.69 2.13; H12 1.73 2.29 2.78; C13 0.86 4.18 2.04; H14 1.57 4.77 2.64; O15 0.13 -0.58 3.39; Ir(s) -1.43 -1.11 0.04; Ir(s) -1.41 1.63 0.17; Ir(s) 1.41 -1.10 0.04; Ir(s) 1.39 1.71 0.19; Ir(s) -1.38 4.45 0.10; Ir(s) 1.37 4.42 0.01"}}, "notes_on_the_results": {"doubts": ["IrO(MeCp)* has a ring that lies on the slab, and holds its Ir by only one carbon, so it's well on the way to splitting."]}, "run_times": ["a search for a fragment's poses with the learned potential PET-MAD (95 atoms): 780 s on 16 vCPUs (Intel Xeon).", "a search for a step's saddles with the learned potential PET-MAD, 3 runs (95 atoms): 1,338 to 4,086 s each on 16 vCPUs (AMD EPYC, Intel Xeon).", "rev-vdW-DF2 search for a saddle and its ends in our DFT code, with the learned potential PET-MAD choosing the steps, 3 runs (95 atoms): 1,153 to 2,079 s each on 16 vCPUs (AMD EPYC, Intel Xeon).", "rev-vdW-DF2 relaxation of a slab in our DFT code (80 atoms): 58 s on 16 vCPUs (Intel Xeon).", "rev-vdW-DF2 single point on a slab in our DFT code, with a search for lower electronic states, 3 runs (80 to 95 atoms): 70 to 650 s each on 16 vCPUs (AMD EPYC, Intel Xeon).", "r²SCAN+rVV10 single point on a slab in our DFT code, with a search for lower electronic states, 2 runs (80 to 95 atoms): 261 to 551 s each on 16 vCPUs (AMD EPYC, Intel Xeon).", "optB88-vdW single point on a slab in our DFT code, with a search for lower electronic states, 2 runs (80 to 95 atoms): 65 to 92 s each on 16 vCPUs (AMD EPYC).", "RPBE single point on a slab in our DFT code, with a search for lower electronic states, 2 runs (80 to 95 atoms): 49 to 76 s each on 16 vCPUs (AMD EPYC).", "searches for saddles and their ends with a learned potential, and not DFT (95 atoms): 67 s on one shared H100.", "rev-vdW-DF2 force constants of an adsorbate by finite differences in our DFT code, 3 runs (95 atoms): 819 to 1,123 s each on 16 vCPUs (AMD EPYC)."]}